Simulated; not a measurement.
{"fragment": "TiCpCl3", "formula": "TiC5H5Cl3", "abbreviations": {"Cp": "cyclopentadienyl, C5H5"}, "face": "Ti₅Si₃(0001)", "about": "Part of a network of reactions for the thermal atomic layer deposition of Ti5Si3 on itself. The slab was cut from the crystal at rev-vdW-DF2's lattice (a = 7.444, c = 5.105 Å), and is 7.7 Å thick, with its lowest 53% of atoms held and Si and Ti outermost. In rev-vdW-DF2 it had the lowest surface energy of 13 endings of 3 low-index faces that aren't polar, each in its smallest cell, at chemical potentials midway between those of the film's equilibria with its two neighbouring solids. It's a magnet in rev-vdW-DF2, with up to 0.3 μB on an atom, and the learned potentials that proposed its structures take no spin. In rev-vdW-DF2's tests of this slab with Cl, CO and an adatom, a finer k-mesh than the energies' moved an energy of adsorption by up to 0.005 eV (0.2%), and more held layers by 0.08 eV (3.8%), where the percentages are of those energies' mean size. The moments lie in the slab's held underside, and the calculated crystal has none. They vary by a few μB a cell with the method and the k-mesh, at little cost in energy. r²SCAN+rVV10 would make the clean slab a stronger magnet, and 10 meV an atom lower than without spin, but that state isn't used.", "method": "Plane-wave PAW DFT. rev-vdW-DF2 made the structures and vibrations, from starts that learned potentials proposed, and r²SCAN+rVV10, optB88-vdW and RPBE are single points on those structures. optB88-vdW is close kin to rev-vdW-DF2, so their agreement shows little, and RPBE has no dispersion, so it binds large fragments too weakly. A star marks what is adsorbed. Each fragment is alone in its cell on a clean face, where a film that grows is crowded and rough. Energies are electronic, with no zero-point energy unless they say so. The slab is Ti54Si36, with its lowest 48 atoms held, in a cell of 1.44 nm² by 27.5 Å, with a dipole correction. Its k-mesh is 2×2 shifted for structures and 3×3 shifted for energies, which are extrapolated from a Gaussian smearing of 0.2 eV. Each energy had a search for lower electronic states. rev-vdW-DF2's also tested for a magnet, and the other methods have spin only where it found one. Free molecules and solids were relaxed in rev-vdW-DF2 too, in cells and meshes of their own, and each method has one cutoff for them and the slab. Atoms count as bonded within 1.22 times the sum of their covalent radii plus 0.1 Å, and hollows of different stacking aren't told apart. Wavenumbers are with the slab held still, so by the reduced mass the stretch of a bond to one of its atoms is too low, by up to about half where that atom is much the lighter.", "search": "The learned potential PET-MAD relaxed 112 starts, which were made by bringing the free molecule down onto the face, so a form that lies behind a barrier isn't among them. It then tried 96 changes to the lowest. Another learned potential relaxed 144 more starts. DFT relaxed 4 of the proposed structures. Its metal stayed off the slab. ", "known_errors": ["Against 9 binding energies of H, O and small molecules on Ru, Rh and Ir, derived from measurements, the mean absolute error was 0.33 eV (29% of the mean size) in rev-vdW-DF2, 0.49 (43%) in r²SCAN+rVV10, 0.33 (29%) in optB88-vdW and 0.29 (25%) in RPBE. In rev-vdW-DF2, all of them were too strong. RPBE's error is mostly that of NH₃ and two alkanes, which it binds too weakly or not at all. In rev-vdW-DF2, 7 differences between them of over 0.2 eV (0.61 on average) were 25% off, and 100% had the right sign. So rev-vdW-DF2 missed our pass mark (0.2 eV and 25%, with differences under 50% off and 85% right in sign). Trends between faces are barely tested. No measured case had a halogen, a precursor or a large ligand, or was on Mo or a compound.", "In all 26 whole reactions that were checked against tabulated enthalpies (of metal halides, carbonyls and RuO₄), all four methods put the way from the gaseous precursor to the film too far uphill, by a mean 1.6 to 1.9 eV a molecule (47% to 57% of the mean size). Their spread doesn't show this error, and how it's shared among the steps is unknown.", "A random 75 early fragments were searched again, about three times as hard and from another seed. In rev-vdW-DF2 that found a state over 0.1 eV lower (3% of a mean formation energy) in 6 of them, by at most 0.8 eV. The larger ones among them had had about 50 to 65 starts on PET-MAD, where later ones have 112."], "first_starts_that_became_something_else_on_PET-MAD": {"TiCpCl2* + Cl*": 40}, "adsorption_energy_eV": {"reaction": "TiCpCl3(g) → TiCpCl3*", "rev-vdW-DF2": -2.57, "r²SCAN+rVV10": -2.69, "optB88-vdW": -2.6, "RPBE": -1.03, "range": "1.66 eV, 75% of their mean size (0.12 eV without RPBE)", "signs": "agree"}, "formation_energy_eV": {"reaction": "Ti(solid) + 5 CH4(g) + 3 HCl(g) → TiCpCl3* + 9 H2(g)", "rev-vdW-DF2": -1.42, "r²SCAN+rVV10": -1.12, "optB88-vdW": -1.7, "RPBE": 1.06, "range": "2.76 eV, 208% of their mean size (0.58 eV without RPBE)", "signs": "differ, but only by RPBE's"}, "desorption": {"about": "Whole, by detailed balance with an ideal gas, assuming that every collision sticks with no barrier, on 15 sites a nm². It may react sooner. The adsorbate's atoms vibrate harmonically on a rigid slab, with imaginary modes and those under 50 cm⁻¹ raised to that, which understates the entropy of what is loosely bound.", "°C": [200, 300, 400], "rev-vdW-DF2_zero_point_change_on_adsorbing_eV": 0.03, "free_energy_of_adsorption_at_10_Pa_eV": {"rev-vdW-DF2": [-1.12, -0.83, -0.55], "r²SCAN+rVV10": [-1.24, -0.96, -0.67], "optB88-vdW": [-1.15, -0.86, -0.58], "RPBE": [0.41, 0.7, 0.99]}, "log10_rate_constant_per_s": {"rev-vdW-DF2": [-8.2, -3.6, -0.4], "r²SCAN+rVV10": [-9.5, -4.7, -1.4], "optB88-vdW": [-8.5, -3.9, -0.7], "RPBE": [8.1, 9.9, 11.0], "range": [17.6, 14.6, 12.4], "range_without_RPBE": [1.3, 1.1, 1.0]}}, "in_rev-vdW-DF2": {"bonded": "Ti to 2 Ti; Cl to 1 Ti (×3)", "bonds_to_the_slab_Å": {"Ti1–Ti(s)": [3.38, 3.38], "Cl12–Ti(s)": [2.44], "Cl13–Ti(s)": [2.38], "Cl14–Ti(s)": [2.38]}, "own_bonds_Å": {"Ti1–C2": 2.37, "Ti1–C4": 2.37, "C2–C4": 1.41, "Ti1–C6": 2.39, "C4–C6": 1.43, "Ti1–C8": 2.41, "C6–C8": 1.41, "Ti1–C10": 2.39, "C2–C10": 1.42, "C8–C10": 1.42, "Ti1–Cl12": 2.37, "Ti1–Cl13": 2.36, "Ti1–Cl14": 2.36}, "bader_charge_e": -0.72, "bader_charges_e": {"Ti1": 1.55, "C2": -0.14, "C4": -0.14, "C6": -0.12, "C8": -0.11, "C10": -0.12, "Cl12": -0.66, "Cl13": -0.66, "Cl14": -0.66}, "work_function_eV": {"clean": 4.54, "with_it": 3.96}, "d_band_centre_of_the_bonded_atoms_when_clean_eV": 0.95, "moment_of_the_cell_μB": {"clean": 2.07, "with_it": 2.4}, "largest_move_of_a_slab_atom_Å": 0.2, "wavenumbers_cm-1": "43 54 55 73 75 103 105 129 139 225 243 245 262 277 285 334 354 368 590 591 806 818 821 828 829 899 910 1008 1019 1059 1061 1130 1255 1365 1366 1428 1439 3134 3140 3150 3153 3163", "poses_and_their_eV_above_it_on_the_structures_mesh": [["Ti to 2 Ti; Cl to 1 Ti (×3)", 0.0], ["Ti to 1 Si; Cl to 1 Ti (×3)", 0.28], ["Ti to 2 Ti; C to 1 Ti; H to 1 Ti; Cl to 1 Ti (×2)", 0.28]], "structure_Å": "Ti1 0.00 0.00 2.88; C2 -0.75 -1.27 4.74; H3 -1.15 -2.27 4.56; C4 -1.48 -0.06 4.74; H5 -2.55 0.04 4.55; C6 -0.57 1.00 4.98; H7 -0.81 2.06 5.01; C8 0.72 0.45 5.14; H9 1.64 1.00 5.31; C10 0.62 -0.96 4.98; H11 1.44 -1.67 5.02; Cl12 2.01 1.16 2.42; Cl13 0.75 -2.14 2.23; Cl14 -1.48 1.72 2.23; Ti(s) 0.37 -1.61 -0.06; Ti(s) -1.21 1.13 -0.06; Ti(s) 1.92 1.10 -0.02"}, "doubts": ["Some of these results are doubtful; see the notes after them."], "notes_on_the_results": {"doubts": ["It has no spin in r²SCAN+rVV10, which would make the slab a stronger magnet. Its energy includes rev-vdW-DF2's change with spin less the clean slab's, of -0.01 eV.", "It had the program's warning on its electronic state: unconfirmed state."]}, "run_times": ["a search for a fragment's poses with the learned potential PET-MAD (104 atoms): 1,333 s on 16 vCPUs (AMD EPYC).", "relaxations with a learned potential, and not DFT (104 atoms): 33 s on one shared H100.", "rev-vdW-DF2 relaxation of a slab, 5 runs (90 to 104 atoms): 360 to 1,989 s each on 16 vCPUs (AMD EPYC, Intel Xeon).", "rev-vdW-DF2 single point on a slab, with a search for lower electronic states, 4 runs (90 to 104 atoms): 103 to 3,225 s each on 16 vCPUs (AMD EPYC, Intel Xeon).", "r²SCAN+rVV10 single point on a slab, with a search for lower electronic states, 2 runs (90 to 104 atoms): 168 to 212 s each on 16 vCPUs (AMD EPYC).", "optB88-vdW single point on a slab, with a search for lower electronic states (90 atoms): 2,312 s on 16 vCPUs (Intel Xeon).", "RPBE single point on a slab, with a search for lower electronic states (90 atoms): 973 s on 16 vCPUs (AMD EPYC).", "rev-vdW-DF2 single point on a slab, with a search for lower electronic states (104 atoms): 1,491 s on 32 vCPUs (AMD EPYC).", "rev-vdW-DF2 force constants of an adsorbate by finite differences in the DFT code, 3 runs (104 atoms): 1,418 to 3,052 s each on 16 vCPUs (AMD EPYC, Intel Xeon).", "optB88-vdW single point on a slab, with a search for lower electronic states (104 atoms): 566 s on 32 vCPUs (AMD EPYC).", "RPBE single point on a slab, with a search for lower electronic states (104 atoms): 2,010 s on 32 vCPUs (Intel Xeon)."]}